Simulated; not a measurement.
{"formula": "C20H32O2Si4", "space_group": "P-1", "property": "Bader charges", "method": {"name": "r²SCAN+rVV10, with Bader's analysis of the density", "program": "our DFT code", "known_error": "In our tests on over 100 crystals, our DFT code's and VASP's mean charges of an element differed by 0.01 e in the median, and by about 0.3 e at most, in perchlorates, where our DFT code's match a calculation with all the electrons."}, "notes": ["Sites are numbered by element in the order of the structure's list, and are given only where an element's atoms differ by 0.05 e or more.", "A Bader charge is not an oxidation state: in a salt it's usually smaller, and in an alloy it also counts how the atoms share the space.", "Our own script averages the atoms' charges, and gives any maximum of the density on a bond between two like atoms of a non-metal or metalloid to those atoms.", "The remaining notes are on the crystal's structure and ground state.", "In a crystal of molecules, the gap in r²SCAN+rVV10 was typically 35 to 45% narrower than by G₀W₀ in our tests."], "structure": {"cell": {"a": 6.255, "b": 8.309, "c": 11.403, "alpha": 80.52, "beta": 87.21, "gamma": 70.56}, "sites": [["H", "2i", 0.0331, 0.305, 0.16], ["H", "2i", -0.0011, 0.8194, 0.2852], ["H", "2i", 0.1015, 0.8556, 0.4726], ["H", "2i", 0.126, 0.2916, 0.3663], ["H", "2i", 0.1564, 0.2622, 0.0212], ["H", "2i", 0.1541, 0.5971, 0.2915], ["H", "2i", 0.1141, 0.738, 0.154], ["H", "2i", 0.1962, 0.4281, 0.0874], ["H", "2i", 0.1439, 0.9499, 0.8752], ["H", "2i", 0.1852, 0.3916, 0.7839], ["H", "2i", 0.1752, 0.3355, 0.5681], ["H", "2i", 0.1505, 0.8954, 0.6754], ["H", "2i", 0.3316, 0.5383, 0.731], ["H", "2i", 0.2925, 0.7344, 0.9369], ["H", "2i", 0.3838, 0.4192, 0.8762], ["H", "2i", 0.3229, 0.9066, 0.9996], ["Si", "2i", 0.4449, 0.1384, 0.1798], ["Si", "2i", 0.4186, 0.7599, 0.2727], ["C", "2i", 0.1839, 0.2981, 0.1059], ["C", "2i", 0.1449, 0.7272, 0.249], ["C", "2i", 0.2971, 0.2586, 0.4006], ["C", "2i", 0.2724, 0.8229, 0.5068], ["C", "2i", 0.3248, 0.2832, 0.5158], ["C", "2i", 0.3479, 0.413, 0.7845], ["C", "2i", 0.3004, 0.8464, 0.6222], ["C", "2i", 0.3046, 0.8644, 0.9159], ["C", "2i", 0.4838, 0.1905, 0.3294], ["C", "2i", 0.4591, 0.7609, 0.4342], ["O", "2i", 0.4125, 0.9479, 0.1978]], "relaxed_in": "r²SCAN+rVV10", "starting_structure": "a measured one from the Crystallography Open Database"}, "values": {"mean_charges_e": {"H": 0.03, "Si": 3.05, "C": -0.48, "O": -1.7}, "charges_of_unlike_sites_e": {"C1": -0.8, "C2": -0.8, "C3": -0.06, "C4": -0.06, "C5": -0.05, "C6": -0.82, "C7": -0.06, "C8": -0.81, "C9": -0.68, "C10": -0.68}, "mean_basin_volumes_Å3": {"H": 7.2, "Si": 4.0, "C": 13.2, "O": 18.7}}, "ground_state": {"method": "r²SCAN+rVV10", "program": "our DFT code", "energy_above_hull_meV_per_atom": 95, "magnetic_order": "none"}, "notes_on_the_results": {"notes": ["The remaining notes are on the crystal's structure and ground state.", "Its volume ends 10% smaller than in the measured structure from which it began. The calculation leaves out thermal and zero-point expansion."]}, "run_times": {"this_property": ["Our DFT code, r²SCAN+rVV10 single point with Bader charges (58 atoms, 80 k-points): 27 s on 16 vCPUs (AMD EPYC)."]}}